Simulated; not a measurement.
{"material": "amorphous Zn₇₁Sn₂₉ oxide", "nominal_atomic_percent": {"O": 56.33, "Sn": 12.66, "Zn": 31.0}, "how_its_cells_were_made": "The learned potential PET-MAD-S 1.6 cooled 6 melts of about 102 atoms (starting temperature 3100 to 3600 K) at 68 to 79 K/ps, with its pressure corrected to DFT's, to 45% of their starting temperature, and then to 300 K in a few ps. VASP, in r²SCAN+rVV10 without spin, then relaxed each glass's atoms and volume at 0 K. Springs kept the hot anions from pairing. So fast a quench leaves more disorder than a real glass has, and the composition may really crystallise or unmix.", "cell": "Number 4 of 6. One cell's values scatter about the glass's.", "atoms_in_the_cell": {"O": 58, "Sn": 13, "Zn": 32}, "structure": {"method": "A learned potential's quench, last relaxed in r²SCAN+rVV10 by our DFT code.", "cubic_cell_side_angstrom": 10.777, "positions_angstrom": {"O": [[5.33, 8.32, 5.29], [8.15, 8.5, 10.64], [9.62, 2.71, 4.06], [7.6, 9.36, 6.78], [0.21, 6.87, 6.28], [0.9, 4.84, 8.57], [5.83, 5.64, 6.37], [8.15, 7.0, 5.34], [10.01, 8.86, 4.28], [10.65, 2.27, 1.45], [0.91, 4.02, 5.59], [1.55, 1.67, 6.97], [6.18, 5.59, 3.42], [2.04, 6.46, 0.83], [4.52, 10.59, 3.34], [5.18, 2.69, 0.69], [7.24, 0.32, 4.78], [10.05, 7.87, 1.83], [7.74, 3.28, 2.39], [2.43, 8.96, 5.0], [3.82, 4.47, 2.82], [0.47, 7.43, 9.35], [6.79, 1.99, 7.85], [0.86, 4.73, 2.73], [1.56, 10.67, 9.08], [10.49, 2.06, 9.48], [6.77, 4.59, 8.92], [7.84, 2.16, 10.51], [6.42, 5.25, 0.76], [0.13, 9.66, 7.03], [2.79, 1.17, 1.13], [3.14, 8.97, 10.37], [9.26, 4.74, 7.04], [3.83, 3.5, 7.03], [0.47, 0.47, 3.88], [3.12, 5.88, 5.36], [7.28, 3.37, 5.55], [9.73, 1.58, 6.55], [7.18, 8.46, 2.77], [9.22, 5.48, 3.61], [6.03, 0.07, 0.6], [9.07, 10.7, 9.12], [5.33, 7.59, 0.15], [6.08, 10.27, 8.76], [6.13, 7.66, 8.46], [8.78, 0.12, 1.93], [2.15, 3.89, 10.65], [4.54, 0.5, 6.2], [2.34, 2.28, 4.15], [4.23, 7.61, 2.73], [1.67, 9.49, 2.11], [5.58, 2.31, 3.47], [3.22, 8.29, 7.57], [9.61, 4.66, 0.44], [4.2, 1.43, 9.26], [8.77, 7.49, 8.02], [3.89, 5.77, 8.99], [10.73, 10.22, 0.44]], "Sn": [[6.65, 7.47, 6.52], [9.45, 1.06, 0.18], [7.78, 9.14, 8.81], [0.44, 2.09, 5.21], [10.75, 0.66, 8.05], [9.74, 3.92, 2.37], [6.13, 1.32, 9.77], [5.7, 3.97, 2.22], [7.59, 2.08, 4.03], [10.25, 6.16, 8.03], [5.72, 6.05, 9.74], [10.43, 9.8, 2.55], [1.98, 10.38, 0.25]], "Zn": [[10.04, 8.18, 10.66], [2.07, 7.34, 6.0], [8.72, 7.44, 3.45], [0.77, 9.81, 5.21], [6.09, 7.06, 1.95], [1.56, 8.82, 8.38], [3.53, 7.64, 0.95], [5.91, 3.71, 7.22], [0.54, 6.51, 2.02], [3.54, 1.56, 7.47], [2.49, 4.3, 4.32], [9.42, 8.48, 6.18], [7.45, 5.17, 4.84], [4.63, 8.93, 9.16], [1.86, 3.73, 7.31], [3.44, 2.58, 10.54], [4.11, 1.39, 4.49], [0.29, 3.69, 10.27], [2.49, 4.66, 1.55], [6.55, 0.37, 6.67], [1.5, 1.7, 2.48], [4.88, 0.98, 1.83], [7.84, 4.13, 10.53], [3.97, 5.53, 7.08], [7.33, 9.62, 1.24], [8.48, 2.98, 7.16], [3.22, 9.17, 3.25], [10.2, 5.27, 5.28], [4.59, 6.47, 4.25], [2.12, 5.87, 9.77], [6.16, 9.63, 3.98], [3.93, 9.45, 6.18]]}}, "density": {"method": "The volume that VASP's r²SCAN+rVV10 gave after the learned potential's quench.", "known_error": "It was 4% from the measured density (root mean square) in 45 oxide glasses and dense films.", "g_per_cm3": 6.05}, "thermal_conductivity": {"method": "Calculated by the harmonic theory of Allen and Feldman, in r²SCAN+rVV10 without spin, by our plane-wave PAW DFT code. That relaxed the cell's atoms again at its volume, to 0.003 eV/Å, and found its force constants by perturbation theory, at 500 eV and Γ. They were interpolated to 4×4×4 wavevectors, with the long-ranged forces of the Born charges. A mode's diffusivity sums its couplings to the others by the heat flux, and we gave that sum's delta function a Gaussian's standard deviation of 0.93 meV, which is four spacings of the lower half of the modes. The modes have Bose–Einstein statistics, and the structure is frozen at every temperature. Anharmonicity, the long free paths of sound waves, any electrons' heat and a film's interfaces are left out.", "known_error": "It usually reads low, and it failed its check on films. For about 55 bulk oxide glasses at room temperature, it gave a median 0.8 of the measured value, and 0.65 to 1.1 for eight in ten. About a quarter of those were measured as diffusivities, which we multiplied by our own heat capacities. For 19 oxide and nitride films the median was 0.8 too, but that range was 0.5 to 1.6, and it predicted the changes between one laboratory's films no better than assuming none. In–Zn and In–Ga–Zn oxides read 0.45 to 0.75, and no oxide of Hf or Zr could be checked. Other temperatures are nearly unchecked, and the cold values can be much lower still, as Si₃N₄'s was at 100 K.", "at_300_k_w_per_m_k": 0.779, "along_x_y_and_z_at_300_k_w_per_m_k": [0.753, 0.762, 0.822], "by_temperature_w_per_m_k": {"100 K": 0.453, "150 K": 0.586, "200 K": 0.676, "250 K": 0.737, "300 K": 0.779, "400 K": 0.83, "500 K": 0.858, "600 K": 0.874}}, "dielectric_response": {"method": "Perturbation theory in r²SCAN+rVV10 by our DFT code, on a shifted 2×2×2 mesh, with the ions' part from the harmonic modes at Γ. One soft mode can dominate that part in a cell.", "known_error": "These weren't themselves checked against measurements. In 356 oxide cells both constants were a median 2% above those of a method in VASP, whose static constant erred by about 25% against measured oxides. That one was 1.6 to 1.8 times too high for five of nine films with much La or Zr, and only 0.4 to 0.6 of the four highest measured constants, those of Nb₂O₅, SrTa₂O₆, LaLuO₃ and a bismuth borate.", "electronic_dielectric_constant": 4.33, "static_dielectric_constant": 15.6, "mean_born_charges_e": {"O": -2.07, "Sn": 3.93, "Zn": 2.16}}, "run_times": ["r²SCAN+rVV10 relaxation, perturbation theory with a field and Allen–Feldman sums in our DFT code (103 atoms): 663 s on 16 vCPUs (AMD EPYC)."]}